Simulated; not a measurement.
{"formula": "K2LiTa6O12(PO4)3", "space_group": "P1", "property": "Bader charges", "method": {"name": "r²SCAN, with Bader's analysis of the density", "program": "our DFT code", "known_error": "In our tests on over 100 crystals, our DFT code's and VASP's mean charges of an element differed by 0.01 e in the median, and by about 0.3 e at most, in perchlorates, where our DFT code's match a calculation with all the electrons."}, "notes": ["Sites are numbered by element in the order of the structure's list, and are given only where an element's atoms differ by 0.05 e or more.", "A Bader charge is not an oxidation state: in a salt it's usually smaller, and in an alloy it also counts how the atoms share the space.", "Our own script averages the atoms' charges, and gives any maximum of the density on a bond between two like atoms of a non-metal or metalloid to those atoms.", "The values leave out spin–orbit coupling.", "The remaining notes are on the crystal's structure and ground state.", "In a wide-gap oxide of Ti, V, Nb, Ta, Mo or W, the gap in r²SCAN is typically 0 to 15% below the measured edge of absorption, by our tests."], "caution": "The crystal's structure or ground state is in some doubt; see the notes after the results.", "structure": {"cell": {"a": 8.404, "b": 8.4, "c": 8.402, "alpha": 103.83, "beta": 104.23, "gamma": 104.13}, "sites": [["K", "1a", 0.0482, 0.017, 0.0341], ["K", "1a", 0.466, 0.5378, 0.5286], ["Li", "1a", 0.293, 0.9923, 0.6729], ["Ta", "1a", 0.0551, 0.559, 0.1206], ["Ta", "1a", 0.3592, 0.3739, 0.9314], ["Ta", "1a", 0.5488, 0.0535, 0.059], ["Ta", "1a", 0.6737, 0.2437, 0.7378], ["Ta", "1a", 0.743, 0.7551, 0.2487], ["Ta", "1a", 0.8659, 0.4359, 0.4399], ["P", "1a", 0.2037, 0.6787, 0.8108], ["P", "1a", 0.4285, 0.8979, 0.3622], ["P", "1a", 0.9799, 0.1261, 0.589], ["O", "1a", 0.0153, 0.464, 0.2919], ["O", "1a", 0.0582, 0.6321, 0.6396], ["O", "1a", 0.1273, 0.6961, 0.9592], ["O", "1a", 0.1539, 0.1515, 0.7229], ["O", "1a", 0.1941, 0.4201, 0.0473], ["O", "1a", 0.2603, 0.7492, 0.3195], ["O", "1a", 0.2943, 0.5405, 0.798], ["O", "1a", 0.3336, 0.8558, 0.8389], ["O", "1a", 0.3881, 0.1914, 0.0169], ["O", "1a", 0.411, 0.9832, 0.2193], ["O", "1a", 0.4572, 0.0306, 0.5371], ["O", "1a", 0.4896, 0.3279, 0.767], ["O", "1a", 0.5516, 0.5531, 0.0906], ["O", "1a", 0.5774, 0.822, 0.3803], ["O", "1a", 0.6312, 0.0887, 0.8779], ["O", "1a", 0.6705, 0.8947, 0.1096], ["O", "1a", 0.7084, 0.2447, 0.2398], ["O", "1a", 0.7211, 0.3647, 0.5764], ["O", "1a", 0.7669, 0.6052, 0.3978], ["O", "1a", 0.839, 0.1129, 0.6761], ["O", "1a", 0.8529, 0.4066, 0.9312], ["O", "1a", 0.9163, 0.7185, 0.1547], ["O", "1a", 0.9347, 0.9569, 0.442], ["O", "1a", 0.9991, 0.2764, 0.5153]], "relaxed_in": "r²SCAN", "starting_structure": "a calculated one from the Materials Project"}, "values": {"mean_charges_e": {"K": 0.93, "Li": 0.92, "Ta": 3.09, "P": 3.9, "O": -1.38}, "charges_of_unlike_sites_e": {"O1": -1.21, "O2": -1.51, "O3": -1.53, "O4": -1.57, "O5": -1.24, "O6": -1.52, "O7": -1.52, "O8": -1.57, "O9": -1.24, "O10": -1.52, "O11": -1.57, "O12": -1.24, "O13": -1.19, "O14": -1.52, "O15": -1.22, "O16": -1.23, "O17": -1.19, "O18": -1.24, "O19": -1.22, "O20": -1.51, "O21": -1.19, "O22": -1.22, "O23": -1.51, "O24": -1.52}, "mean_basin_volumes_Å3": {"K": 22.8, "Li": 3.8, "Ta": 9.1, "P": 2.8, "O": 16.1}}, "ground_state": {"method": "r²SCAN", "program": "our DFT code", "energy_above_hull_meV_per_atom": 0, "magnetic_order": "none"}, "notes_on_the_results": {"notes": ["The basins leave out 6% of the cell, where the density is under 0.001 electrons per bohr³.", "The remaining notes are on the crystal's structure and ground state.", "The crystal's relaxation moved far from the starting structure."]}, "run_times": {"this_property": ["Our DFT code, r²SCAN single point with Bader charges (36 atoms, 96 k-points): 92 s on 16 vCPUs (Intel Xeon)."]}}